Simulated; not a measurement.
{"formula": "MnPS3", "space_group": "C2/m", "property": "relaxed structure and ground state", "method": {"name": "BEEF-vdW", "program": "VASP 6.6.1", "in_general": "The crystal is relaxed with density functional theory in VASP, a plane-wave PAW code, using BEEF-vdW, a nonlocal van der Waals functional that was trained on molecules, solids and surfaces, with spin. DFT starts from a learned potential's guess (PET-MAD or PET-OMat) where that lies near the starting structure, and from the starting structure too where the guess goes far. A few collinear magnetic orders are tried wherever a moment survives, and the relaxation keeps the starting symmetry unless such an order lowers it. All this is at 0 K, for perfectly ordered crystals, without zero-point energy, spin–orbit coupling or a Hubbard U. VASP gives the energies, forces and stresses, and our own optimiser moves the atoms and the cell, with the stress corrected for the finite cutoff."}, "structure": {"cell": {"a": 6.122, "b": 10.603, "c": 7.177, "beta": 106.45}, "sites": [["Mn", "4g", 0, 0.1671, 0], ["P", "4i", 0.4466, 0, 0.8393], ["S", "4i", 0.2557, 0, 0.2359], ["S", "8j", 0.2397, 0.3389, 0.2374]], "relaxed_in": "BEEF-vdW", "starting_structure": "a calculated one from the Materials Project", "before_relaxation": {"space_group": "C2/m", "cell": {"a": 6.076, "b": 10.515, "c": 7.053, "beta": 106.48}, "sites": [["Mn", "4g", 0, 0.1668, 0], ["P", "4i", 0.4462, 0, 0.8378], ["S", "4i", 0.2564, 0, 0.2391], ["S", "8j", 0.2405, 0.3387, 0.2391]]}}, "values": {"volume_Å3_per_atom": 22.34, "density_g_per_cm3": 2.71, "formation_energy_eV_per_atom": -0.486, "band_gap_eV": 1.58, "least_direct_gap_eV": 1.63, "magnetic_order": "antiferromagnetic", "net_spin_moment_μB_per_formula_unit": 0.0, "largest_atomic_spin_moment_μB": 4.31}, "notes_on_the_results": {"notes": ["Relaxed MnPS₃: space group C2/m, 10 atoms in the primitive cell, 22.34 Å³ per atom, 2.71 g/cm³", "Neighbours: Mn has 6 S at 2.64 Å [MnS₆ octahedron, angles 86 to 96°]. P has 3 S at 2.04 Å and 1 P at 2.21 Å. S1 has 1 P at 2.04 Å and 2 Mn at 2.64 Å. S2 has 1 P at 2.04 Å and 2 Mn at 2.64 Å. The shortest Mn–Mn distance is 3.53 Å.", "The strongest bonds, judged by their lengths, form layers, and the shortest contact between those is S–S at 4.11 Å.", "Formation energy: −0.486 eV per atom, from α-Mn (space group I-43m, taken as ferrimagnetic, unlike the real metal), black P (space group Cmce; measured enthalpies usually start from red P or else from white P, which lies higher) and orthorhombic S₈ (space group Fddd).", "Magnetism: antiferromagnetic, with no net moment. Spins are opposed in all of the Mn–Mn pairs at 3.53 Å. The spins form alternating (010) layers, 1.8 to 3.5 Å apart. The moments within atomic spheres, whose radii are about 0.4 of each atom's shortest bond and so grow with it, are Mn ±4.31 μB.", "This is the lowest state found from 12 collinear starts. On the structure relaxed from parallel spins, rougher runs with fewer k-points give the states these energies in meV per Mn, by the share of Mn–Mn pairs that are opposed: this order (all at 3.55 Å and half at 7.18 Å), −66; 1/3 at 3.55 Å and 3/4 at 7.18 Å, −40; 1/3 at 3.55 Å and 1/4 at 7.18 Å, −40; 1/3 at 3.55 Å and none at 7.18 Å, −40; parallel, 0. With each relaxed and with the full k-points, this state lies 67 meV per Mn below parallel spins. The list leaves out further states, from −40 up.", "Band gap (BEEF-vdW): 1.58 eV, indirect, from a point near k = (0.52, 0, −0.61) to a point near k = (0.65, 0, −0.37). At their nearest, the two edges' k-points lie 0.30 Å⁻¹ apart. The least direct gap is 1.63 eV, at a point near k = (0.37, 1, −0.34). Here k is in the reciprocal axes of the conventional cell."]}, "run_times": {"this_calculation": ["VASP, BEEF-vdW single point, 7 runs (10 atoms, spin-polarised): from 35 s (45 k-points, light settings) to 3.0 min (128 k-points) on 16 vCPUs, summing to 11 min.", "VASP, BEEF-vdW single point, 10 runs (20 atoms, spin-polarised, light settings): from 99 s (24 k-points) to 4.0 min (32 k-points) on 32 vCPUs, summing to 24 min.", "The learned potential PET-OMat, finite-difference Hessian to precondition DFT's relaxation, 4 runs (10 atoms): 11 to 12 s each on 4 vCPUs (AMD EPYC), summing to 45 s.", "VASP, BEEF-vdW relaxation, 4 runs (10 atoms, spin-polarised): from 4.5 min (3×3×3 k-mesh, 4 steps) to 17 min (48 k-points, 6 steps) on 16 vCPUs, summing to 37 min.", "VASP, BEEF-vdW single point with band energies (10 atoms, 100 k-points, bands at 173 k-points, spin-polarised): 5.1 min on 16 vCPUs (AMD EPYC).", "Together these used 27 vCPU-hours."]}}